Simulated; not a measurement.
{"property": "capture of carriers at a defect's level", "host": "crystalline InGaZnO₄, with Ga and Zn ordered in rows", "formula": "InGaZnO4", "space_group": "P2/m", "defect": "Hf on a site of In next to a vacancy of Ga", "symbol": "Hf_In–v_Ga", "level": "(0/-1)", "lies_on": "site 2 of In's 2 kinds (6 O at a mean 2.19 Å in the crystal)", "series": ["Capture at the levels of Hf_In–v_Ga in crystalline InGaZnO₄, with Ga and Zn ordered in rows", "Capture at the (0/-1) level of Hf_In in crystalline InGaZnO₄, with Ga and Zn ordered in rows, alone and with a neighbouring defect", "Capture at the (0/-1) level of v_Ga in crystalline InGaZnO₄, with Ga and Zn ordered in rows, alone and with a neighbouring defect"], "method": "Every value is calculated by DFT, and not measured, in our plane-wave PAW DFT code. Each is under its method's name: the screened hybrid HSE06; DD-r²SCAN, which is r²SCAN with a share of 1/ε∞ = 0.247 of unscreened exact exchange; the middle-range hybrid HISS; or plain r²SCAN, whose gap is too narrow. The cell has 168 sites, on r²SCAN's lattice, with one mean-value k-point and smooth cutoffs centred on 510 eV (HSE06 and HISS) and 540 eV (DD-r²SCAN and r²SCAN). Each charge's start came from a search of many sites, shapes and spins in r²SCAN and HSE06, on an earlier build. HSE06 relaxed those starts. To find two states that a downhill path joins, one charge's structure is then given the other charge and relaxed. Each method relaxed both states at those spins, and followed each along the line through the minima, with closed shells kept unpolarised. Lower electronic states were searched for at both minima's structures, and not at the other points. The points take a looser SCF tolerance than the default, which moved a test's energy by under 0.2 meV. Where the carrier leaves its orbital on the defect, the difference of the two curves is extended as a straight line. Levels have Kumagai and Oba's correction (Phys. Rev. B 89, 195205), and count from that method's own band edges. The ions beyond the cell are added, as a second vibration that a point charge displaces, to the relaxation energies, Huang–Rhys factors, light, barriers and cross-sections. Cross-sections follow Alkauskas, Yan and Van de Walle (Phys. Rev. B 90, 075202), on each method's anharmonic curves. All take HSE06's electron–phonon coupling with the bands within 26 meV of the edge, uncorrected for the cell's charge, and a point charge's Sommerfeld factor at HSE06's harmonic mean mass. That analysis is by our own code. There is no spin–orbit coupling, dispersion term, vibrational entropy or narrowing of the gap by vibrations.", "lab_check": {"result": "This kind missed most of the marks that were set before it was compared with measurements. Only its levels passed. The figures are HSE06's, mostly for Si, Ge and GaN, and no gate oxide or silicon nitride was checked.", "levels": "Passed in HSE06 and DD-r²SCAN, and missed in the other two. 55 of 57 were found, and missed by 0.13 eV on average (10% of the gap), and by up to 0.67. DD-r²SCAN's missed by 0.13, HISS's by 0.18 and r²SCAN's by 0.28. Differences within a host missed by 0.14 eV, which is 90% of their mean size, though those over 0.2 eV had the right sign in 93% of pairs. The only three in oxides (Ga₂O₃ and ZnO) were all about 0.4 eV too shallow (34 to 71% of their depth). HSE06's gaps of GaN and AlN are 8% too narrow, and the other hybrids' 5 to 16% too wide. Oxides' gaps may be further off.", "relaxation_energies": "Missed. 20 were too large by 0.17 eV on average (53% of the measured mean), as an offset and not a factor, and the other hybrids' were larger still. In GaN about 0.07 eV of that comes from how the measured ones are defined. Changes within a host were good to 28%, and those over 0.1 eV had the right sign in 96% of pairs. Ten phonon energies were 37% too low, largely as they leave out the ions beyond the cell.", "light": "Missed. All 16 energies were too low, by 0.45 eV on average (17%; DD-r²SCAN's missed by 12% and HISS's by 11%) and by up to 1.3 in ZnO, though changes over 0.2 eV within a host all had the right sign. Ten widths in GaN were within 11% on average, but their order was unreliable.", "cross_sections": "Missed badly. 30 of 44 got a value. The 16 that release under three times their relaxation energy were off by a median factor of 10, and by up to 10⁵. The other 14 were off by a median factor of about 6,000, and by up to 10¹⁰ or more, nearly all too low, as were all 7 at attractive centres.", "barriers": "Missed. The cross-sections' own had a value for only 11, which missed by 0.02 eV on average, or as much as their size. Of the 16 classical barriers on the curves, 8 were under 0.1 eV, and the rest were 0.12 to 2.3 eV. So a high barrier or a small cross-section here doesn't show that the real capture is slow."}, "known_error": "A random sample, of 69 levels of 25 defects, was repeated in HSE06 in a cell about twice as large, at one k-point. In gaps over 2 eV the levels moved by 0.3% of the gap on average, the relaxation energies by 1.5% of their mean and the barriers by 5% of theirs. In narrower gaps those were 1.3%, 7% and 27%, the last mostly in a few cases. Cross-sections typically moved under twofold, but at worst by over 10⁵ (in Ge). By the later, fuller set of those repeats, about one in nine distances between the minima, and one in seven Huang–Rhys factors, moved by 10% or more. Searching 26 crossings in all coordinates changed their barriers by about 20% of their mean, and lowered 5 by over 0.1 eV. In a small cell, VASP's HSE06 repeated 172 sums of the two relaxation energies to 0.3% of their mean in the wider gaps, and to 0.5% in the narrower. In one more it ended in another electronic state, and was 55% higher. A barrier that rests on an extended curve is rough. Searching 61 defects again, with three times the random moves, found a lower state at 7 of their 183 stable charges (4%).", "definitions": "Q is the mass-weighted distance along the straight line from the higher charge's minimum (x = 0) to the lower's (x = 1). A charge's relaxation energy is its energy at the other's structure above its own minimum. Its phonon energy is from the cell's curvature along Q about that minimum, and its Huang–Rhys factor counts the phonons in its relaxation. A barrier on the curves is the least classical energy at which the two states meet, with the carrier at its band's edge. Tunnelling or a crossing off the line can make a real activation energy far lower, and a repulsive centre's field adds to it. Marcus's is (released − λ)²/4λ, for the mean relaxation energy λ, where the two are within twofold. A capture is inverted if it releases more than the final charge's relaxation energy. Light's energies are vertical ones, between the level and that band's edge. They're given where they lie in the gap and both charges keep the carrier on the defect, and don't show that it glows. A width is at half height, for a Gaussian. It takes one vibration along the line for all those in the cell, and so is narrower than they would give wherever soft and stiff ones both take part. A cross-section is for direct capture by many phonons alone, into one final structure, and is the coefficient over √(3kT/m), with the density-of-states mass. It leaves out capture through excited or hydrogen-like states, other vibrations, Auger capture and light, so a real one can be far larger. The carrier is taken to be in its band, though many oxides trap holes by themselves. A host's atom between the sites, with an empty site beside it, has sometimes just swung aside by about 1 Å, with its bonds whole. A small v is a vacancy.", "notes_with_values_in_HSE06_unless_they_name_another_method": ["Some of these results are doubtful; see the notes after them."], "band_gap_eV": {"HSE06": 3.02, "DD-r²SCAN": 4.08, "HISS": 4.04, "r²SCAN": 1.79}, "level_above_valence_band_eV": {"HSE06": 1.11, "DD-r²SCAN": 1.76, "HISS": 1.65, "r²SCAN": 0.35}, "distance_between_the_minima_u½Å": {"HSE06": 3.25, "DD-r²SCAN": 3.58, "HISS": 3.71, "r²SCAN": 1.95}, "longest_move_of_an_atom_Å": {"HSE06": 0.22, "DD-r²SCAN": 0.26, "HISS": 0.26, "r²SCAN": 0.12}, "part_of_each_relaxation_energy_from_ions_beyond_the_cell_eV": 0.26, "states": [{"charge": 0, "net_spin_μB": 2, "structure_in_HSE06": "One Hf lies 0.53 Å from a 6-fold site of In, with 7 O at 1.99 to 2.42 Å. A 5-fold site of Ga is empty, 3.16 Å from the Hf.", "relaxation_energy_eV": {"HSE06": 0.84, "DD-r²SCAN": 1.05, "HISS": 1.19, "r²SCAN": 0.42}, "phonon_energy_meV": {"HSE06": 24, "DD-r²SCAN": 24, "HISS": 25, "r²SCAN": 21}, "Huang_Rhys_factor": {"HSE06": 28.0, "DD-r²SCAN": 36.0, "HISS": 41.0, "r²SCAN": 11.0}}, {"charge": -1, "net_spin_μB": 1, "structure_in_HSE06": "One Hf lies 0.52 Å from a 6-fold site of In, with 7 O at 1.98 to 2.42 Å. A 5-fold site of Ga is empty, 3.17 Å from the Hf.", "relaxation_energy_eV": {"HSE06": 1.18, "DD-r²SCAN": 1.35, "HISS": 1.43, "r²SCAN": 0.46}, "phonon_energy_meV": {"HSE06": 29, "DD-r²SCAN": 29, "HISS": 29, "r²SCAN": 21}, "Huang_Rhys_factor": {"HSE06": 35.0, "DD-r²SCAN": 41.0, "HISS": 44.0, "r²SCAN": 13.0}}], "electron_capture": {"reaction": "Hf_In–v_Ga(0) + e⁻ → Hf_In–v_Ga(-1)", "centre": "neutral", "energy_released_eV": {"HSE06": 1.91, "DD-r²SCAN": 2.32, "HISS": 2.39, "r²SCAN": 1.45}, "barrier_rests_on_an_extended_curve_in": "HSE06, DD-r²SCAN and r²SCAN", "Marcus's_barrier_eV": {"HSE06": 0.2, "DD-r²SCAN": 0.26, "HISS": 0.22, "r²SCAN": 0.58}, "emitted_light_eV": {"HSE06": 0.73, "DD-r²SCAN": 0.97, "HISS": 0.96, "r²SCAN": 0.99}, "its_width_at_0_K_eV": {"HSE06": 0.47, "DD-r²SCAN": 0.51, "HISS": 0.52, "r²SCAN": 0.35}, "absorbed_light_that_frees_the_carrier_eV": {"HSE06": 2.74, "DD-r²SCAN": 3.38, "HISS": 3.58}, "direct_multiphonon_cross_section_at_300_K_cm²": {"HSE06": 2.1e-17, "DD-r²SCAN": 4.5e-18, "HISS": 5.9e-18, "r²SCAN": 5.6e-21}, "its_range_among_the_hybrids_in_decades": 0.7, "in_HSE06": {"coupling_eV_per_u½Å": 0.0063, "coupling_taken_at": "Hf_In–v_Ga(-1)", "Sommerfeld_factor_at_300_K": 1.0, "coefficient_at_300_K_cm³_per_s": 4.9e-10, "cross_section_cm²": {"150 K": 8.7e-18, "450 K": 3.8e-17}, "its_activation_energy_near_300_K_eV": 0.04}}, "hole_capture": {"reaction": "Hf_In–v_Ga(-1) + h⁺ → Hf_In–v_Ga(0)", "centre": "attractive", "energy_released_eV": {"HSE06": 1.11, "DD-r²SCAN": 1.76, "HISS": 1.65, "r²SCAN": 0.35}, "barrier_rests_on_an_extended_curve_in": "HSE06, DD-r²SCAN and HISS", "barrier_on_the_curves_eV": {"HSE06": 0.04, "HISS": 0.08, "r²SCAN": 0.0}, "Marcus's_barrier_eV": {"HSE06": 0.0, "DD-r²SCAN": 0.06, "HISS": 0.02, "r²SCAN": 0.0}, "emitted_light_eV": {"HSE06": 0.28, "DD-r²SCAN": 0.7, "HISS": 0.46}, "its_width_at_0_K_eV": {"DD-r²SCAN": 0.39}, "absorbed_light_that_frees_the_carrier_eV": {"HSE06": 2.29, "DD-r²SCAN": 3.11, "HISS": 3.08, "r²SCAN": 0.8}, "doubts_on_the_cross_section": "With the coupling at Hf_In–v_Ga(-1) instead, HSE06 gives 4.9e-15 cm². A value over 2.1e-14 cm² passes what s-wave scattering allows at 300 K, so it only shows that the capture is very fast.", "direct_multiphonon_cross_section_at_300_K_cm²": {"HSE06": 1.2e-13, "DD-r²SCAN": 2.4e-15, "HISS": 5.2e-14, "r²SCAN": 1.3e-13}, "its_range_among_the_hybrids_in_decades": 1.7, "in_HSE06": {"coupling_eV_per_u½Å": 0.019, "coupling_taken_at": "Hf_In–v_Ga(0)", "Sommerfeld_factor_at_300_K": 18.0, "coefficient_at_300_K_cm³_per_s": 9.8e-07, "cross_section_cm²": {"150 K": 2e-13, "450 K": 9.3e-14}, "its_activation_energy_near_300_K_eV": -0.02}}, "agreement_between_methods": {"the_level_lies": {"in the gap's lower half": "HSE06, DD-r²SCAN, HISS and r²SCAN"}, "the_lower_barrier_on_the_curves_is": {"the hole's": "HSE06, HISS and r²SCAN", "neither, within 0.05 eV or both too high": "DD-r²SCAN"}, "the_electron's_capture_is": {"inverted": "HSE06, DD-r²SCAN, HISS and r²SCAN"}, "the_hole's_capture_is": {"inverted": "HSE06, DD-r²SCAN and HISS", "not inverted": "r²SCAN"}, "range_of_λ_among_the_hybrids_as_percent_of_its_mean": 26}, "atoms_in_HSE06": {"orbital_that_takes_the_carrier": "By Löwdin's projections at x = 0.5 and one k-point, which can make like atoms differ, it has 65% on O5 (mostly p) and 9% on O11 (mostly p), and 4% on the half of the atoms that is furthest from the defect.", "bonds_and_near_distances_that_change_most_Å_from_0_to_-1": ["Zn1–O5 2.345 → 2.020", "Ga1–O11 2.203 → 2.364", "O5–O1 3.104 → 3.264", "Zn1–O12 1.987 → 2.139", "Zn2–O5 1.986 → 1.883", "Ga1–O5 1.879 → 1.786", "O5–O6 3.818 → 3.904", "O3–O5 3.607 → 3.682", "Ga2–O11 1.885 → 1.819"], "shortest_distances_between_a_vacancy's_neighbours_Å": ["O–O 2.78 → 2.78 (2.85 in the perfect crystal)", "O–O 2.86 → 2.88 (2.61 in the perfect crystal)", "O–O 3.00 → 3.04 (2.72 in the perfect crystal)", "O–O 3.10 → 3.26 (2.85 in the perfect crystal)", "O–O 3.20 → 3.20 (2.91 in the perfect crystal)", "O–O 3.47 → 3.53 (2.72 in the perfect crystal)"], "columns": "atom | place at x = 0, in Å from the defect's middle | move to x = 1, in Å | moments at x = 0 and 1, in μB | Bader charges likewise", "nearest_atoms": ["Hf1 | -0.81 0.48 1.27 | -0.01 0.00 0.00 | 0.00 0.00 | 2.75 2.74", "O1 | 0.84 -0.53 0.80 | 0.00 0.03 0.01 | 0.03 0.01 | -1.29 -1.29", "O2 | -2.54 -0.56 0.80 | 0.00 0.00 0.00 | 0.00 0.00 | -1.34 -1.34", "O3 | 2.60 0.56 -1.63 | 0.00 -0.01 -0.01 | 0.83 0.83 | -0.76 -0.76", "O4 | -0.81 2.53 0.73 | 0.00 0.01 0.00 | 0.00 0.00 | -1.36 -1.36", "O5 | 0.88 -2.60 -1.51 | -0.03 -0.08 -0.12 | 0.78 0.00 | -0.79 -1.31", "O6 | -1.02 0.65 -0.90 | -0.02 0.01 0.00 | 0.00 0.00 | -1.33 -1.33", "O7 | 0.67 1.39 2.71 | 0.00 0.01 0.00 | 0.00 0.00 | -1.34 -1.35", "O8 | 0.82 -0.47 -3.62 | 0.01 0.02 -0.06 | 0.01 0.01 | -1.31 -1.32", "O9 | -2.40 1.36 2.79 | 0.00 0.00 0.00 | 0.00 0.00 | -1.36 -1.36", "O10 | -0.88 -1.36 2.84 | 0.01 0.01 -0.01 | 0.00 0.00 | -1.36 -1.36", "Zn1 | 0.77 -2.37 -3.84 | 0.03 -0.03 0.22 | 0.03 0.00 | 1.36 1.37", "Zn2 | -0.91 -3.39 -1.17 | 0.07 0.04 0.00 | 0.02 0.00 | 1.36 1.35", "Ga1 | 2.55 -3.42 -1.21 | -0.10 0.03 -0.02 | 0.01 0.00 | 1.99 1.97", "O11 | 2.45 -3.32 -3.41 | 0.11 -0.04 -0.18 | 0.07 0.00 | -1.30 -1.35", "Ga2 | 4.07 -2.40 -3.73 | 0.03 -0.01 -0.03 | 0.01 0.00 | 1.99 1.99", "O12 | 0.76 -2.44 -5.82 | 0.00 -0.01 0.06 | 0.00 0.00 | -1.31 -1.29"]}, "curves_in_HSE06": {"columns": "x | Q in u½Å | the cell's energy in eV above its own minimum, of Hf_In–v_Ga(0) | of Hf_In–v_Ga(-1). Brackets mark a point that the curve leaves out, as one charge's electrons are changing their state there or before it, and a dash one that wasn't obtained.", "points": ["-1.80 | -5.86 | 2.611 | –", "-1.35 | -4.37 | 1.412 | –", "-0.90 | -2.93 | 0.612 | –", "-0.46 | -1.49 | 0.153 | (1.347)", "0.00 | 0.00 | 0.000 | 0.920", "0.25 | 0.81 | 0.042 | 0.541", "0.50 | 1.62 | 0.163 | 0.250", "0.75 | 2.44 | 0.347 | 0.065", "1.00 | 3.25 | 0.574 | 0.000", "1.37 | 4.45 | (0.982) | 0.162", "1.70 | 5.53 | (1.529) | 0.631", "2.02 | 6.55 | – | 1.439", "2.32 | 7.52 | – | 2.651"]}, "host_crystal": {"primitive_cell_Å": ["6.6346 0.0248 0.0275", "-1.6479 2.8543 0.0000", "1.6985 0.9806 8.6074"], "supercell_matrix": [[-2, -3, 1], [0, 3, -1], [-1, -3, -1]], "nearest_image_Å": 13.2, "means_over_directions_in_r²SCAN": {"optical_permittivity": 4.05, "static_permittivity": 11.9, "mean_longitudinal_optical_phonon_meV": 70}, "masses_of_one_band_and_valley_in_HSE06": {"electron": {"density_of_states": 0.25, "harmonic_mean": 0.25}, "hole": {"density_of_states": 2.1, "harmonic_mean": 1.7}}}, "notes_on_the_results": {"notes_with_values_in_HSE06_unless_they_name_another_method": ["Hf_In–v_Ga(0) is never the lowest charge (a negative U), by at least 0.21 eV: +1 and -1 are equal at 1.32 eV from the valence band's edge."]}, "run_times": ["HSE06 relaxation and search for lower electronic states in our DFT code, 3 runs (167 atoms): 32 to 54 s each on one H100.", "HSE06 in our DFT code: both charges' relaxations, the points of both curves, and the searches for lower electronic states (167 atoms): 342 s on one H100.", "HSE06 relaxation of the perfect supercell, and band edges in the primitive cell, in our DFT code (168 atoms): 20 s on one H200.", "HSE06 electron–phonon couplings with the band edges in our DFT code (167 atoms): 249 s on one H100.", "DD-r²SCAN in our DFT code: both charges' relaxations, the points of both curves, and the searches for lower electronic states (167 atoms): 433 s on one H100.", "DD-r²SCAN relaxation of the perfect supercell, and band edges in the primitive cell, in our DFT code (168 atoms): 27 s on one H200.", "HISS in our DFT code: both charges' relaxations, the points of both curves, and the searches for lower electronic states (167 atoms): 436 s on one H100.", "HISS relaxation of the perfect supercell, and band edges in the primitive cell, in our DFT code (168 atoms): 41 s on one H200.", "r²SCAN in our DFT code: both charges' relaxations, the points of both curves, and the searches for lower electronic states (167 atoms): 2,106 s on 32 vCPUs (AMD EPYC 9755).", "r²SCAN relaxation of the perfect supercell, and band edges in the primitive cell, in our DFT code (168 atoms): 18 s on 32 vCPUs (AMD EPYC)."]}